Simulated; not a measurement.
{"material": "amorphous Sc₀.₅Tb₀.₅O₁.₀₉N₀.₂₇ on InP", "family": "amorphous insulators on silicon, germanium and other cubic channels", "design": {"channel": "InP", "host": "Tb", "guest": "Sc", "share": 0.5, "nitrogen": 0.2}, "what": "one periodic stack of amorphous Sc₀.₅Tb₀.₅O₁.₀₉N₀.₂₇ and InP(001), with two interfaces", "formula": "In48Sc30Tb30N18O75P40", "method": "A stack is periodic, with two abrupt interfaces on InP(001), and has no native oxide, interlayer, hydrogen or fixed charge. Both of the channel's faces end in In. The insulator has just enough extra anions to take the electrons of the faces' cut bonds. The insulator was melted and quenched between the faces by the learned potential PET-MAD, with every mass set to 25 u, under restraints that keep the channel whole, its back bonds free of anions, the anions apart and the film unpolarised. Then r²SCAN relaxed it for up to about eight steps at one k-point, with the channel's inner planes held, and lined up the two sides by the potentials at their atoms. The insulator's edges are medians over 6 cells of the glass alone, which PET-MAD quenched and r²SCAN relaxed. They are from PBE0 with 1/ε∞ of exact exchange, in one snapshot of PET-MAD's zero-point and 300 K vibrations. The channel's edges are HSE06's at r²SCAN's lattice, with the valence edge raised as spin–orbit coupling raises r²SCAN's. The code is our DFT code, but for the channel's lattice and spin–orbit shift and the glass's ε∞, which are VASP's.", "check_against_measurements": {"summary": "This method failed its check, against internal photoemission from one group on 12 channels and photoemission from seven groups on silicon. Between channels, a change in the insulator's conduction edge over the channel's valence edge was 0.68 eV off (root mean square), where 0.5 was allowed and predicting no change gives 0.70. A change of insulator was 0.69 eV off for electrons, against 0.64, and 0.87 for holes, against 0.92. Without silica, both were about twice as far off as predicting no change. Against internal photoemission, the conduction edges of insulators other than silica lay 0.5 eV too low on silicon, on average, and 0.5 eV too high on germanium. Barriers for holes were 0.7 eV too high on average, and Al₂O₃'s and HfO₂'s on silicon 0.9 to 2.3 eV too high. Nine of the alloy channels weren't compared, SiGe among them. The channel's gap, which the barrier for electrons subtracts, is unchecked, as are the density, the permittivity and the bonds.", "properties": {}}, "known_limit": "Where our DFT code holds a lanthanide's 4f shell in the core, it uses pslibrary's PAW files with an added f projector. That projector was set by agreement with VASP, so a repeat in VASP isn't wholly independent.", "caveats": ["The potential feels no long-range field, and it sets where the ions near the interface end up, and so the interface's dipole. Melting eight pairs again in r²SCAN moved their mean barriers by up to 0.7 eV, and the standard errors leave that out.", "A stack has a gap if r²SCAN gives it over 0.3 eV at its one k-point. The others are averaged in, and the mean is unsound if they are the majority.", "The learned potential treated Tb as Y. DFT has Tb with its 4f shell in the core, so the edges leave out any 4f levels.", "By our own rule, a cell is partly crystallised if its cations' strongest Bragg peak is over half a perfect crystal's. Glassy ones have 0.15 to 0.4 of it, and some lie between.", "The hybrid's gaps of these glasses can miss those of real films by about 2 eV either way. Silica's is 9.9 eV against a measured 8.9 (Afanas'ev and Stesmans, 2000)."], "this_stack": {"electron_barrier_ev": 1.951, "hole_barrier_ev": 0.791, "r2scan_gap_at_one_k_point_ev": 1.677}, "mean_of_all_stacks": {"electron_barrier_ev": 1.985, "hole_barrier_ev": 0.758, "percent_with_a_gap": 90.0}, "partly_crystallised": false, "strongest_bragg_peak_of_the_cations": 0.304, "mean_atom_of_the_channel_faces": {"bonds_to_insulator_anions": 2.188, "bonds_to_insulator_cations": 0.375, "bonds_along_the_face": 0.125, "share_with_under_four_bonds": 0.125}, "largest_force_left_ev_angstrom": 0.105, "quench_ps": 13.8, "structure_from_learned_potential": {"lattice_angstrom": [[11.81, 0.0, 0.0], [0.0, 11.81, 0.0], [0.0, 0.0, 32.727]], "sites_fractional": [["In", 0.0179, 0.9995, 0.4583], ["In", 0.2693, 0.2598, 0.4478], ["In", 0.9904, 0.4983, 0.4489], ["In", 0.2803, 0.7849, 0.4394], ["In", 0.4961, 0.0187, 0.4548], ["In", 0.7357, 0.1609, 0.4678], ["In", 0.4972, 0.4841, 0.4302], ["In", 0.7633, 0.7604, 0.4558], ["P", 0.1263, 0.3803, 0.408], ["P", 0.385, 0.1315, 0.4025], ["P", 0.1259, 0.8855, 0.4032], ["P", 0.3808, 0.6342, 0.3999], ["P", 0.6555, 0.3631, 0.4093], ["P", 0.879, 0.1185, 0.4119], ["P", 0.6288, 0.8828, 0.4112], ["P", 0.8722, 0.6308, 0.4053], ["In", 0.998, 0.2504, 0.3631], ["In", 0.255, 0.0077, 0.3598], ["In", 0.0026, 0.753, 0.3608], ["In", 0.2475, 0.5013, 0.3594], ["In", 0.5135, 0.2579, 0.3607], ["In", 0.7519, 0.001, 0.3625], ["In", 0.5137, 0.7633, 0.3598], ["In", 0.7524, 0.501, 0.3603], ["P", 0.125, 0.125, 0.3157], ["P", 0.375, 0.375, 0.3157], ["P", 0.125, 0.625, 0.3157], ["P", 0.375, 0.875, 0.3157], ["P", 0.625, 0.125, 0.3157], ["P", 0.875, 0.375, 0.3157], ["P", 0.625, 0.625, 0.3157], ["P", 0.875, 0.875, 0.3157], ["In", 0.0, 0.0, 0.2706], ["In", 0.25, 0.25, 0.2706], ["In", 0.0, 0.5, 0.2706], ["In", 0.25, 0.75, 0.2706], ["In", 0.5, 0.0, 0.2706], ["In", 0.75, 0.25, 0.2706], ["In", 0.5, 0.5, 0.2706], ["In", 0.75, 0.75, 0.2706], ["P", 0.125, 0.375, 0.2255], ["P", 0.375, 0.125, 0.2255], ["P", 0.125, 0.875, 0.2255], ["P", 0.375, 0.625, 0.2255], ["P", 0.625, 0.375, 0.2255], ["P", 0.875, 0.125, 0.2255], ["P", 0.625, 0.875, 0.2255], ["P", 0.875, 0.625, 0.2255], ["In", 0.0, 0.25, 0.1804], ["In", 0.25, 0.0, 0.1804], ["In", 0.0, 0.75, 0.1804], ["In", 0.25, 0.5, 0.1804], ["In", 0.5, 0.25, 0.1804], ["In", 0.75, 0.0, 0.1804], ["In", 0.5, 0.75, 0.1804], ["In", 0.75, 0.5, 0.1804], ["P", 0.125, 0.125, 0.1353], ["P", 0.375, 0.375, 0.1353], ["P", 0.125, 0.625, 0.1353], ["P", 0.375, 0.875, 0.1353], ["P", 0.625, 0.125, 0.1353], ["P", 0.875, 0.375, 0.1353], ["P", 0.625, 0.625, 0.1353], ["P", 0.875, 0.875, 0.1353], ["In", 0.9962, 0.0011, 0.0911], ["In", 0.2572, 0.2463, 0.0901], ["In", 0.9907, 0.5109, 0.0872], ["In", 0.252, 0.7452, 0.0904], ["In", 0.5059, 0.9968, 0.0902], ["In", 0.7572, 0.2457, 0.088], ["In", 0.5126, 0.4905, 0.089], ["In", 0.7539, 0.7481, 0.0884], ["P", 0.1295, 0.379, 0.044], ["P", 0.3889, 0.1262, 0.0435], ["P", 0.1176, 0.8695, 0.0466], ["P", 0.3879, 0.6244, 0.0468], ["P", 0.6443, 0.3779, 0.0389], ["P", 0.8662, 0.1047, 0.0422], ["P", 0.6409, 0.8857, 0.0438], ["P", 0.8619, 0.6264, 0.0356], ["In", 0.016, 0.2241, 0.0121], ["In", 0.2601, 0.9845, 0.0086], ["In", 0.9792, 0.7744, 0.9962], ["In", 0.2828, 0.4807, 0.005], ["In", 0.544, 0.2242, 0.9975], ["In", 0.7117, 0.9813, 0.9743], ["In", 0.5109, 0.7616, 0.0029], ["In", 0.7381, 0.5025, 0.9759], ["N", 0.6301, 0.2812, 0.7472], ["Sc", 0.1298, 0.0324, 0.6817], ["Tb", 0.6527, 0.8938, 0.737], ["N", 0.6662, 0.418, 0.9188], ["Sc", 0.4802, 0.3644, 0.7368], ["O", 0.5306, 0.8101, 0.6895], ["O", 0.4631, 0.021, 0.6537], ["Sc", 0.3977, 0.9356, 0.7038], ["O", 0.4173, 0.2555, 0.5811], ["Tb", 0.4899, 0.3071, 0.5195], ["O", 0.371, 0.8676, 0.9816], ["Sc", 0.0022, 0.3949, 0.9245], ["Tb", 0.6012, 0.9022, 0.6353], ["Tb", 0.564, 0.4085, 0.8531], ["Tb", 0.2852, 0.0852, 0.7798], ["Sc", 0.1809, 0.1135, 0.5207], ["Sc", 0.6037, 0.8092, 0.549], ["O", 0.0069, 0.3904, 0.633], ["N", 0.1339, 0.5982, 0.7747], ["Sc", 0.3271, 0.8283, 0.5301], ["O", 0.3701, 0.2392, 0.7577], ["O", 0.179, 0.6301, 0.6471], ["Tb", 0.4199, 0.6603, 0.6902], ["O", 0.1045, 0.5107, 0.8985], ["O", 0.2743, 0.989, 0.5505], ["Tb", 0.82, 0.5315, 0.8744], ["Sc", 0.8151, 0.7236, 0.5969], ["N", 0.6389, 0.1367, 0.9512], ["O", 0.2985, 0.2413, 0.5121], ["Sc", 0.274, 0.6187, 0.5952], ["O", 0.5133, 0.5275, 0.7187], ["Tb", 0.7856, 0.3444, 0.7811], ["O", 0.893, 0.8704, 0.4744], ["O", 0.7127, 0.4758, 0.8204], ["O", 0.8847, 0.1791, 0.7955], ["O", 0.3013, 0.7871, 0.7151], ["Tb", 0.3841, 0.0788, 0.5978], ["Sc", 0.8785, 0.9146, 0.5331], ["O", 0.1412, 0.9137, 0.7929], ["O", 0.2672, 0.0472, 0.7149], ["Tb", 0.2841, 0.2215, 0.9428], ["O", 0.3916, 0.3431, 0.9797], ["Sc", 0.1435, 0.4711, 0.6632], ["O", 0.2716, 0.5749, 0.8583], ["O", 0.9737, 0.0267, 0.718], ["Tb", 0.9633, 0.9125, 0.7712], ["Sc", 0.9432, 0.1552, 0.5576], ["O", 0.8936, 0.1288, 0.8824], ["Tb", 0.6279, 0.576, 0.7672], ["Tb", 0.5604, 0.1398, 0.7878], ["Sc", 0.2465, 0.4122, 0.8744], ["Sc", 0.4888, 0.1665, 0.883], ["O", 0.0033, 0.5632, 0.6935], ["O", 0.9646, 0.7918, 0.5655], ["O", 0.2123, 0.736, 0.4943], ["O", 0.2109, 0.767, 0.5739], ["O", 0.9138, 0.3604, 0.8733], ["N", 0.1072, 0.2078, 0.6908], ["O", 0.2066, 0.0732, 0.6258], ["Sc", 0.0942, 0.5768, 0.8357], ["O", 0.4509, 0.7271, 0.5485], ["O", 0.0612, 0.735, 0.9431], ["O", 0.1016, 0.2341, 0.5608], ["Sc", 0.0414, 0.7277, 0.6711], ["O", 0.8741, 0.3113, 0.5593], ["N", 0.404, 0.3229, 0.8889], ["O", 0.1433, 0.2755, 0.9015], ["O", 0.9679, 0.3587, 0.746], ["Tb", 0.8764, 0.9629, 0.6521], ["Sc", 0.1964, 0.6586, 0.9144], ["N", 0.7089, 0.9986, 0.6817], ["Tb", 0.2412, 0.3626, 0.561], ["Tb", 0.8809, 0.4232, 0.6867], ["O", 0.0918, 0.7367, 0.8605], ["O", 0.4832, 0.5016, 0.8017], ["Sc", 0.7749, 0.5421, 0.5236], ["O", 0.5773, 0.4347, 0.6198], ["Sc", 0.1997, 0.7641, 0.7626], ["O", 0.8155, 0.7826, 0.7644], ["O", 0.4525, 0.2867, 0.6795], ["O", 0.2399, 0.4178, 0.7145], ["N", 0.9518, 0.5299, 0.5083], ["O", 0.6324, 0.4329, 0.5342], ["O", 0.0889, 0.9643, 0.8892], ["Tb", 0.1163, 0.9302, 0.5874], ["O", 0.1493, 0.1249, 0.4621], ["Tb", 0.4204, 0.6594, 0.8367], ["O", 0.536, 0.8183, 0.8656], ["O", 0.3801, 0.4803, 0.5648], ["O", 0.8876, 0.5059, 0.9409], ["O", 0.3003, 0.5472, 0.9462], ["O", 0.8789, 0.767, 0.651], ["Sc", 0.6628, 0.0647, 0.5583], ["O", 0.3908, 0.8877, 0.4751], ["N", 0.0305, 0.0139, 0.5292], ["N", 0.7775, 0.7183, 0.8851], ["O", 0.3307, 0.8108, 0.8091], ["Sc", 0.0971, 0.2318, 0.6287], ["N", 0.5801, 0.1353, 0.497], ["O", 0.5224, 0.9617, 0.57], ["O", 0.8838, 0.9184, 0.8356], ["O", 0.9294, 0.582, 0.8219], ["Tb", 0.5421, 0.5715, 0.5785], ["N", 0.2418, 0.345, 0.6324], ["Tb", 0.4834, 0.4774, 0.9399], ["O", 0.808, 0.0905, 0.5232], ["O", 0.7902, 0.5083, 0.7389], ["N", 0.6457, 0.2132, 0.8505], ["Sc", 0.0082, 0.187, 0.7426], ["O", 0.4228, 0.0653, 0.8336], ["O", 0.4049, 0.3809, 0.4661], ["Sc", 0.6218, 0.7156, 0.9106], ["Sc", 0.7929, 0.0777, 0.834], ["Sc", 0.9667, 0.4482, 0.5728], ["Sc", 0.1904, 0.8689, 0.8533], ["Tb", 0.7297, 0.8111, 0.8262], ["Sc", 0.2776, 0.2557, 0.6963], ["Tb", 0.0302, 0.2372, 0.8437], ["O", 0.635, 0.7287, 0.602], ["Tb", 0.7605, 0.2504, 0.9128], ["Tb", 0.4264, 0.9048, 0.92], ["N", 0.7534, 0.9178, 0.5816], ["N", 0.8241, 0.545, 0.5841], ["Tb", 0.9459, 0.8166, 0.8946], ["Tb", 0.0023, 0.0684, 0.9332], ["O", 0.5908, 0.6235, 0.9671], ["N", 0.6701, 0.9827, 0.8022], ["O", 0.1371, 0.5265, 0.5672], ["O", 0.6445, 0.1735, 0.6028], ["O", 0.5212, 0.5843, 0.8852], ["O", 0.9399, 0.2493, 0.9541], ["Tb", 0.0732, 0.6748, 0.5312], ["O", 0.0692, 0.8915, 0.6513], ["N", 0.7162, 0.7075, 0.5156], ["O", 0.1481, 0.1141, 0.9769], ["O", 0.297, 0.7948, 0.895], ["Tb", 0.9359, 0.6279, 0.7564], ["O", 0.3821, 0.083, 0.922], ["O", 0.0414, 0.7798, 0.7313], ["O", 0.7659, 0.3015, 0.6612], ["O", 0.1421, 0.3926, 0.8242], ["Tb", 0.7222, 0.3466, 0.597], ["Sc", 0.1382, 0.4312, 0.7633], ["Tb", 0.6322, 0.1815, 0.6761], ["N", 0.4761, 0.9855, 0.7539], ["Sc", 0.4827, 0.9025, 0.8101], ["O", 0.9693, 0.0944, 0.6143], ["O", 0.4106, 0.5959, 0.6304], ["O", 0.5759, 0.7472, 0.7864], ["Sc", 0.4226, 0.377, 0.6269], ["O", 0.1206, 0.1717, 0.7876], ["O", 0.5935, 0.8538, 0.9476], ["O", 0.8881, 0.9218, 0.9544]]}, "structure_after_r2scan": {"lattice_angstrom": [[11.81, 0.0, 0.0], [0.0, 11.81, 0.0], [0.0, 0.0, 32.727]], "sites_fractional": [["In", 0.0085, 0.9955, 0.4591], ["In", 0.263, 0.2569, 0.4484], ["In", 0.9841, 0.4968, 0.4506], ["In", 0.2761, 0.7792, 0.4436], ["In", 0.4871, 0.012, 0.4562], ["In", 0.725, 0.156, 0.4689], ["In", 0.4944, 0.4823, 0.4325], ["In", 0.7499, 0.7511, 0.4578], ["P", 0.1229, 0.3813, 0.4088], ["P", 0.3799, 0.1278, 0.4033], ["P", 0.1227, 0.8797, 0.4054], ["P", 0.3781, 0.6326, 0.4016], ["P", 0.6515, 0.3607, 0.4098], ["P", 0.8727, 0.1179, 0.4135], ["P", 0.6229, 0.8804, 0.412], ["P", 0.8668, 0.6287, 0.4063], ["In", 0.9961, 0.2489, 0.3642], ["In", 0.2502, 0.0029, 0.361], ["In", 0.9995, 0.7496, 0.3617], ["In", 0.2464, 0.5004, 0.3601], ["In", 0.5096, 0.2541, 0.3616], ["In", 0.7496, 0.9982, 0.3637], ["In", 0.5102, 0.7604, 0.3604], ["In", 0.7498, 0.4982, 0.3608], ["P", 0.125, 0.125, 0.3157], ["P", 0.375, 0.375, 0.3157], ["P", 0.125, 0.625, 0.3157], ["P", 0.375, 0.875, 0.3157], ["P", 0.625, 0.125, 0.3157], ["P", 0.875, 0.375, 0.3157], ["P", 0.625, 0.625, 0.3157], ["P", 0.875, 0.875, 0.3157], ["In", 0.0, 0.0, 0.2706], ["In", 0.25, 0.25, 0.2706], ["In", 0.0, 0.5, 0.2706], ["In", 0.25, 0.75, 0.2706], ["In", 0.5, 0.0, 0.2706], ["In", 0.75, 0.25, 0.2706], ["In", 0.5, 0.5, 0.2706], ["In", 0.75, 0.75, 0.2706], ["P", 0.125, 0.375, 0.2255], ["P", 0.375, 0.125, 0.2255], ["P", 0.125, 0.875, 0.2255], ["P", 0.375, 0.625, 0.2255], ["P", 0.625, 0.375, 0.2255], ["P", 0.875, 0.125, 0.2255], ["P", 0.625, 0.875, 0.2255], ["P", 0.875, 0.625, 0.2255], ["In", 0.0, 0.25, 0.1804], ["In", 0.25, 0.0, 0.1804], ["In", 0.0, 0.75, 0.1804], ["In", 0.25, 0.5, 0.1804], ["In", 0.5, 0.25, 0.1804], ["In", 0.75, 0.0, 0.1804], ["In", 0.5, 0.75, 0.1804], ["In", 0.75, 0.5, 0.1804], ["P", 0.125, 0.125, 0.1353], ["P", 0.375, 0.375, 0.1353], ["P", 0.125, 0.625, 0.1353], ["P", 0.375, 0.875, 0.1353], ["P", 0.625, 0.125, 0.1353], ["P", 0.875, 0.375, 0.1353], ["P", 0.625, 0.625, 0.1353], ["P", 0.875, 0.875, 0.1353], ["In", 0.9951, 0.0014, 0.091], ["In", 0.2539, 0.2478, 0.0903], ["In", 0.9884, 0.5115, 0.0872], ["In", 0.2493, 0.7468, 0.0903], ["In", 0.504, 0.997, 0.0905], ["In", 0.7559, 0.2459, 0.0877], ["In", 0.511, 0.4912, 0.0889], ["In", 0.7542, 0.7467, 0.0885], ["P", 0.1221, 0.3747, 0.0446], ["P", 0.3811, 0.1224, 0.0449], ["P", 0.1118, 0.8665, 0.0465], ["P", 0.3823, 0.6228, 0.0477], ["P", 0.6379, 0.3743, 0.0387], ["P", 0.8584, 0.0994, 0.0432], ["P", 0.6353, 0.8815, 0.0449], ["P", 0.8558, 0.6213, 0.0359], ["In", 0.0077, 0.2189, 0.0125], ["In", 0.2526, 0.9831, 0.0085], ["In", 0.969, 0.7726, 0.997], ["In", 0.2757, 0.4776, 0.007], ["In", 0.5322, 0.2186, 0.9987], ["In", 0.6982, 0.9748, 0.9758], ["In", 0.5034, 0.7578, 0.0036], ["In", 0.7242, 0.4948, 0.9755], ["N", 0.6148, 0.2794, 0.7493], ["Sc", 0.1231, 0.0268, 0.6843], ["Tb", 0.6354, 0.8834, 0.7385], ["N", 0.652, 0.4114, 0.9189], ["Sc", 0.4616, 0.3598, 0.7399], ["O", 0.5076, 0.8017, 0.6897], ["O", 0.4517, 0.0173, 0.6552], ["Sc", 0.3836, 0.9319, 0.7049], ["O", 0.4068, 0.2544, 0.5831], ["Tb", 0.4792, 0.3037, 0.5214], ["O", 0.363, 0.8644, 0.9828], ["Sc", 0.9884, 0.3872, 0.9245], ["Tb", 0.5865, 0.8956, 0.6368], ["Tb", 0.5503, 0.4001, 0.8532], ["Tb", 0.2712, 0.0789, 0.7826], ["Sc", 0.1711, 0.1106, 0.5203], ["Sc", 0.5914, 0.7963, 0.5512], ["O", 0.9998, 0.3865, 0.6336], ["N", 0.1231, 0.5956, 0.7756], ["Sc", 0.3208, 0.8299, 0.5357], ["O", 0.3653, 0.2313, 0.7643], ["O", 0.1922, 0.6277, 0.6519], ["Tb", 0.3866, 0.6523, 0.6901], ["O", 0.0901, 0.5035, 0.8988], ["O", 0.2593, 0.989, 0.5524], ["Tb", 0.8055, 0.5242, 0.8745], ["Sc", 0.8069, 0.7217, 0.5988], ["N", 0.6258, 0.1293, 0.9526], ["O", 0.2897, 0.2387, 0.5131], ["Sc", 0.2819, 0.618, 0.593], ["O", 0.487, 0.524, 0.7194], ["Tb", 0.7738, 0.3419, 0.7802], ["O", 0.8779, 0.8641, 0.4755], ["O", 0.6971, 0.4713, 0.82], ["O", 0.8686, 0.1709, 0.7959], ["O", 0.2772, 0.7929, 0.716], ["Tb", 0.3719, 0.0779, 0.5994], ["Sc", 0.866, 0.9136, 0.5331], ["O", 0.1255, 0.9119, 0.795], ["O", 0.2609, 0.0547, 0.7162], ["Tb", 0.2706, 0.2216, 0.9443], ["O", 0.3814, 0.3388, 0.982], ["Sc", 0.1387, 0.4688, 0.6632], ["O", 0.2576, 0.5666, 0.8594], ["O", 0.9604, 0.0207, 0.7186], ["Tb", 0.9477, 0.9103, 0.7735], ["Sc", 0.9343, 0.1515, 0.5573], ["O", 0.8787, 0.1206, 0.8833], ["Tb", 0.6105, 0.5692, 0.7655], ["Tb", 0.5432, 0.1361, 0.7892], ["Sc", 0.2292, 0.4036, 0.8733], ["Sc", 0.4742, 0.1591, 0.885], ["O", 0.9996, 0.5589, 0.6937], ["O", 0.9532, 0.7939, 0.5671], ["O", 0.2076, 0.7344, 0.4986], ["O", 0.2002, 0.7676, 0.5776], ["O", 0.8985, 0.3528, 0.8737], ["N", 0.0909, 0.2, 0.6911], ["O", 0.1956, 0.0698, 0.6287], ["Sc", 0.0801, 0.5708, 0.8361], ["O", 0.4279, 0.7142, 0.5587], ["O", 0.0492, 0.729, 0.9443], ["O", 0.0937, 0.2263, 0.5622], ["Sc", 0.043, 0.7251, 0.6736], ["O", 0.8692, 0.3095, 0.5599], ["N", 0.3878, 0.3154, 0.8905], ["O", 0.1279, 0.2703, 0.9015], ["O", 0.9531, 0.3551, 0.7453], ["Tb", 0.8719, 0.9592, 0.6588], ["Sc", 0.1828, 0.6512, 0.9153], ["N", 0.6947, 0.9888, 0.6834], ["Tb", 0.2341, 0.3573, 0.5635], ["Tb", 0.8699, 0.4198, 0.6853], ["O", 0.0784, 0.7299, 0.8617], ["O", 0.4674, 0.4911, 0.8013], ["Sc", 0.7679, 0.5317, 0.5254], ["O", 0.5747, 0.4177, 0.6225], ["Sc", 0.1847, 0.7636, 0.7651], ["O", 0.8001, 0.7779, 0.7654], ["O", 0.4378, 0.2793, 0.6823], ["O", 0.227, 0.4083, 0.716], ["N", 0.9466, 0.5262, 0.5102], ["O", 0.6295, 0.4195, 0.5374], ["O", 0.0771, 0.9596, 0.8902], ["Tb", 0.102, 0.9309, 0.5891], ["O", 0.1432, 0.1216, 0.4614], ["Tb", 0.4061, 0.6508, 0.8363], ["O", 0.5236, 0.8098, 0.8667], ["O", 0.3772, 0.4737, 0.5635], ["O", 0.8736, 0.4973, 0.9418], ["O", 0.2856, 0.5426, 0.9482], ["O", 0.8754, 0.7656, 0.6525], ["Sc", 0.6434, 0.0507, 0.5569], ["O", 0.3878, 0.8798, 0.4793], ["N", 0.0196, 0.0129, 0.5277], ["N", 0.7632, 0.7107, 0.8873], ["O", 0.3146, 0.8064, 0.8109], ["Sc", 0.0846, 0.2251, 0.6296], ["N", 0.5688, 0.1284, 0.4984], ["O", 0.4995, 0.949, 0.5695], ["O", 0.8673, 0.9117, 0.8378], ["O", 0.915, 0.5758, 0.8216], ["Tb", 0.5432, 0.5582, 0.5815], ["N", 0.2321, 0.334, 0.6349], ["Tb", 0.469, 0.4711, 0.94], ["O", 0.7947, 0.0885, 0.5253], ["O", 0.7762, 0.5056, 0.7374], ["N", 0.6298, 0.2042, 0.8529], ["Sc", 0.9919, 0.1829, 0.7426], ["O", 0.4081, 0.0539, 0.8376], ["O", 0.3999, 0.3765, 0.4665], ["Sc", 0.6073, 0.7086, 0.9114], ["Sc", 0.7749, 0.0714, 0.8351], ["Sc", 0.9601, 0.446, 0.5745], ["Sc", 0.1778, 0.862, 0.8549], ["Tb", 0.7144, 0.8019, 0.8273], ["Sc", 0.2635, 0.247, 0.6965], ["Tb", 0.0132, 0.2273, 0.844], ["O", 0.6276, 0.7185, 0.6049], ["Tb", 0.7459, 0.2428, 0.9136], ["Tb", 0.4144, 0.9005, 0.9204], ["N", 0.7292, 0.9007, 0.575], ["N", 0.8193, 0.5444, 0.5856], ["Tb", 0.9314, 0.8095, 0.8957], ["Tb", 0.9887, 0.0613, 0.9345], ["O", 0.5783, 0.6164, 0.9679], ["N", 0.653, 0.9746, 0.8042], ["O", 0.1339, 0.5261, 0.5714], ["O", 0.6292, 0.1542, 0.6038], ["O", 0.5072, 0.5766, 0.8852], ["O", 0.929, 0.2436, 0.9553], ["Tb", 0.0662, 0.6743, 0.5346], ["O", 0.0649, 0.8869, 0.6541], ["N", 0.6906, 0.687, 0.5149], ["O", 0.1366, 0.1103, 0.9784], ["O", 0.2834, 0.788, 0.8969], ["Tb", 0.9205, 0.6251, 0.7562], ["O", 0.3699, 0.0802, 0.9263], ["O", 0.0266, 0.7776, 0.7334], ["O", 0.76, 0.2846, 0.6621], ["O", 0.1239, 0.3875, 0.8237], ["Tb", 0.7124, 0.3229, 0.5973], ["Sc", 0.1208, 0.4281, 0.7629], ["Tb", 0.6162, 0.1728, 0.6778], ["N", 0.4619, 0.9781, 0.7558], ["Sc", 0.4687, 0.8969, 0.8121], ["O", 0.9555, 0.0807, 0.613], ["O", 0.4055, 0.5692, 0.6322], ["O", 0.5585, 0.7387, 0.787], ["Sc", 0.4149, 0.376, 0.6309], ["O", 0.1057, 0.1677, 0.7867], ["O", 0.5818, 0.8477, 0.949], ["O", 0.8768, 0.9141, 0.9563]]}, "definitions": "The barrier for holes is the channel's valence edge less the insulator's, and that for electrons is the insulator's conduction edge less the channel's. By our own rule, the glass's valence edge passes over one filled level for every 20 anions, which in oxides usually puts it 0.2 to 0.7 eV under the highest, and with nitrogen can put it further. Its conduction edge passes over up to as many empty levels that are spread over fewer than ten atoms.", "run_times": ["r²SCAN and HSE06 on the channel's crystal in our DFT code (8 atoms): 28 s on 16 vCPUs (AMD EPYC).", "melt, quench and vibrations of the glass with PET-MAD, 6 runs (104 atoms): 1,867 to 4,102 s each on 4 vCPUs (AMD EPYC).", "r²SCAN relaxation of the glass in our DFT code, 6 runs (104 atoms): 170 to 653 s each on 16 vCPUs (AMD EPYC, Intel Xeon).", "levels of the glass in our DFT code, once with HSE06 and twice with dielectric-dependent PBE0, 6 runs (104 atoms): 413 to 1,219 s each on 16 vCPUs (Intel Xeon).", "melt and quench of the insulator on the channel with PET-MAD, 10 runs (241 atoms): 643 to 1,554 s each on 16 vCPUs (AMD EPYC, Intel Xeon).", "r²SCAN relaxation of the stack in our DFT code, 10 runs (241 atoms): 414 to 930 s each on 16 vCPUs (Intel Xeon)."]}